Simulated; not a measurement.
{"formula": "Cu2AlCrO4", "space_group": "P-3m1", "property": "lattice thermal conductivity", "of": {"temperature_K": 600}, "method": {"name": "the phonons' Boltzmann equation with three-phonon, four-phonon and isotope scattering but none by spins, and wave-like tunnelling between branches, on forces from r²SCAN+U", "program": "The DFT code, phono3py 4.13 and FourPhonon 1.3, with our own scripts for the force constants", "known_error": "In our test of r²SCAN near 300 K on 44 crystals that are bonded in three dimensions, it lay typically 13% above single crystals' measured values and 50% above polycrystals', and one in ten was off by a factor of 2. None of those was a metal or a magnet, or held hydrogen."}, "notes": ["The conductivity is a mean over directions, for the perfect lattice as it is at 0 K, whether or not that survives to this temperature.", "The force constants were fitted to the forces in 28 randomly displaced supercells, with Born charges found by perturbation theory with PBEsol+U, on the crystal as relaxed in that, with a U of 2.8 eV on Cr.", "The strongest bonds set the cubic forces' share, which says little of a loosely held atom.", "The carriers' medians are weighted by the heat that each mode carries, and that of the free path needn't be the product of the other two. These medians follow whichever modes still carry the heat, so more scattering can raise them.", "Branches are counted from the lowest at each wavevector.", "The phonons' mesh has 1,445 wavevectors, and a listed mode's share of the heat is that of all its equivalent wavevectors together. The modes nearest Γ also stand for the longer waves that the mesh misses, so their shares, and those of the lowest frequencies, depend on the mesh. The four-phonon rates are sampled at random, so the lifetime and share of a mode that is scattered mostly that way can be far off.", "Tunnelling between branches is in the conductivity, and is left out of the shares of the heat and of the medians.", "The grains' walls are taken to scatter every phonon. The values by axis within one grain include tunnelling.", "The crystal is taken as perfectly ordered, and any mixing of its elements on one kind of site, as in a solid solution, would usually lower the conductivity, and greatly if their masses differ widely.", "An element's sites are numbered in the order in which the structure lists them.", "The heat capacity and the diffusivity too are the vibrations' alone.", "Wavevectors q are in the reciprocal axes of the conventional cell.", "The remaining notes are on the crystal's structure and ground state.", "r²SCAN binds monovalent Cu in oxides too weakly against divalent Cu and the metal, by about 0.1 eV for each Cu atom in our test against measurement. So it makes Cu₂O unstable against CuO and Cu, though the real one is stable.", "In our tests on oxides, the gap in r²SCAN with a U missed measured ones by 0.5 eV on average, and was about as often too wide as too narrow.", "r²SCAN+U can choose the wrong magnetic order, or give one to a crystal that really has none."], "caution": "The crystal's structure or ground state is in some doubt; see the notes after the results.", "structure": {"cell": {"a": 2.9, "c": 11.388}, "sites": [["Cu", "2d", "1/3", "2/3", 0.2467], ["Al", "1a", 0, 0, 0], ["Cr", "1b", 0, 0, 0.5], ["O", "2d", "1/3", "2/3", 0.0833], ["O", "2d", "1/3", "2/3", 0.4082]], "relaxed_in": "r²SCAN+U (U = 1 eV on Cr)", "starting_structure": "a calculated one from the Open Quantum Materials Database"}, "values": {"conductivity_W_per_m_K": 22, "conductivity_by_axis_W_per_m_K": {"a": 20, "b": 20, "c": 26}, "isotopically_pure_conductivity_W_per_m_K": 22, "conductivity_in_100_nm_grains_W_per_m_K": 14, "conductivity_by_axis_within_one_100_nm_grain_W_per_m_K": {"a": 13, "b": 13, "c": 14}, "frequency_below_which_heat_is_carried_in_100_nm_grains_cm-1": {"50%": 179, "90%": 388}, "percent_of_heat_by_the_lowest_three_branches_in_100_nm_grains": 21, "lattice_thermal_diffusivity_mm2_per_s": 5.9, "isochoric_heat_capacity_MJ_per_m3_K": 3.65, "heat_carriers": {"median_free_path_nm": 31, "median_speed_km_per_s": 4.2, "median_lifetime_ps": 6.8, "percent_of_heat_capacity_that_carries_half_the_heat": 1.6}, "frequency_below_which_heat_is_carried_cm-1": {"50%": 127, "90%": 325}, "percent_of_heat_by_frequency_cm-1": {"0 to 50": 18, "50 to 100": 27, "100 to 150": 13, "150 to 200": 14, "200 to 250": 10, "250 to 300": 5, "300 to 350": 4, "350 to 400": 3, "400 to 450": 2, "over 450": 4}, "percent_of_heat_by_branch": {"1": 16, "2": 14, "3": 12, "4": 2, "5": 16, "6": 6, "7 to 24": 34}, "modes_that_carry_the_most_heat": [{"branch": 1, "at": "q = (1/17, 0, 0)", "equivalent_wavevectors": 6, "frequency_cm-1": 21, "speed_km_per_s": 2.8, "lifetime_ps": 270, "percent_of_heat": 4.1}, {"branch": 3, "at": "q = (1/17, 0, 1/5)", "equivalent_wavevectors": 6, "frequency_cm-1": 69, "speed_km_per_s": 7.8, "lifetime_ps": 33, "percent_of_heat": 3.1}, {"branch": 3, "at": "q = (0, 0, 1/5)", "equivalent_wavevectors": 2, "frequency_cm-1": 59, "speed_km_per_s": 10.0, "lifetime_ps": 52, "percent_of_heat": 2.5}, {"branch": 3, "at": "q = (0, 1/17, 1/5)", "equivalent_wavevectors": 6, "frequency_cm-1": 68, "speed_km_per_s": 8.0, "lifetime_ps": 25, "percent_of_heat": 2.5}, {"branch": 3, "at": "q = (1/17, 0, 0)", "equivalent_wavevectors": 6, "frequency_cm-1": 51, "speed_km_per_s": 5.8, "lifetime_ps": 33, "percent_of_heat": 2.2}, {"branch": 1, "at": "q = (0, 0, 1/5)", "equivalent_wavevectors": 2, "frequency_cm-1": 15, "speed_km_per_s": 2.6, "lifetime_ps": 680, "percent_of_heat": 2.2}, {"branch": 2, "at": "q = (0, 0, 1/5)", "equivalent_wavevectors": 2, "frequency_cm-1": 15, "speed_km_per_s": 2.6, "lifetime_ps": 680, "percent_of_heat": 2.2}, {"branch": 2, "at": "q = (1/17, 1/17, 1/5)", "equivalent_wavevectors": 12, "frequency_cm-1": 60, "speed_km_per_s": 4.6, "lifetime_ps": 34, "percent_of_heat": 1.8}], "heat_capacity_weighted_anharmonic_linewidth_percent_of_frequency": 2.8, "that_linewidth_without_four_phonon_scattering_percent": 1.1, "cubic_forces_at_classical_thermal_displacements_percent_of_harmonic": 20, "four_phonon_percent_of_heat_carrying_phonons_scattering": 16, "tunnelling_percent_of_conductivity": 2}, "ground_state": {"method": "r²SCAN+U", "program": "dft", "energy_above_hull_meV_per_atom": 9, "magnetic_order": "antiferromagnetic"}, "notes_on_the_results": {"notes": ["The forces are those of the antiferromagnetic state that was calculated, at 0 K. Its spins then have less symmetry than the crystal, so the fit averages the force constants over their domains, and misses the harmonic forces by 3.2%. Heat that the spins carry is left out, and so is their scattering of phonons. That scattering would lower the lattice's part, above all where the spins are disordered. In our test at 300 K, MnF₂, MnO and MnTe, and NiO and Fe₂O₃ with a U, came out at 0.7 to 1.4 times their measured conductivities, but Cr₂O₃ at 3.4 times.", "The conductivity would be 25% higher without four-phonon scattering, and 1% lower in the relaxation-time approximation.", "Our own correction for the longest sound waves, which phono3py's mesh samples poorly, gives 10% of the conductivity.", "By the fitted force constants, the lowest optical mode at Γ is 68 cm⁻¹, moving the atoms mostly perpendicular to c, with 42% of its kinetic energy on O (24% on O1 and 18% on O2), 34% on Cr and 22% on Al; and the lowest mode of the waves that double the cell, at A, is 37 cm⁻¹, moving the atoms mostly perpendicular to c, with 43% of its kinetic energy on Cr, 32% on Cu and 25% on O (25% on O2). Under 40 cm⁻¹ the fit can be off by tens of cm⁻¹, and can hide a weak instability. A mode can be low because its atoms are heavy, so these shares needn't show which atom is held most loosely.", "A separate calculation of its harmonic spectrum, by frozen waves, found no imaginary mode at its own wavevectors.", "The remaining notes are on the crystal's structure and ground state.", "A non-collinear magnetic order, of which none was calculated, is likely to be lower.", "In its magnetic order, a distortion strains the crystal by up to 0.2% and shifts atoms by up to 0.02 Å, which is averaged out in the structure that is given."]}, "run_times": {"this_property": ["Drawing of randomly displaced supercells: 2 s on 4 vCPUs (Intel Xeon).", "r²SCAN+U single point, 32 runs (spin-polarised): from 25 s (128 atoms, 2 k-points) to 1.8 min (160 atoms, 6 k-points) on 16 vCPUs (AMD EPYC), summing to 26 min.", "PBEsol+U single point (32 atoms, 35 k-points, spin-polarised): 17 s on 4 vCPUs (AMD EPYC).", "PBEsol+U single point (32 atoms, 120 k-points, spin-polarised): 26 s on 16 vCPUs (AMD EPYC).", "PBEsol+U relaxation (32 atoms, 35 k-points, spin-polarised, 6 steps): 17 s on 16 vCPUs (AMD EPYC).", "PBEsol+U single point with band energies, 3 runs (32 atoms, 120 k-points, spin-polarised): from 24 s (bands at 17 k-points) to 56 s (bands at 80 k-points) on 16 vCPUs (AMD EPYC), summing to 2.0 min.", "PBEsol+U DFPT permittivity and Born charges with their ground state (32 atoms, 48 k-points, further k-points of its own for the field's response, spin-polarised): 1.8 min on 16 vCPUs (AMD EPYC).", "phono3py and FourPhonon, phonon Boltzmann transport with three-phonon scattering and randomly sampled four-phonon processes, after a fit of force constants to given forces (8 atoms, 1,445 three-phonon q-points): 6.2 min on 16 vCPUs (Intel Xeon).", "Together these used 10 vCPU-hours."]}}